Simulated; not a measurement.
{"formula": "Ti2Nb3Mo2", "space_group": "C2/m", "property": "plasma frequency and Fermi velocity", "method": {"name": "r²SCAN", "program": "The DFT code and BoltzTraP2 26.3.1", "known_error": "In our tests on 28 metals, its plasma frequencies missed the measured ones by 13% in the median and were mostly too high, most of all in the magnets Fe and FeSn, at 1.7 and 2.6 times the measured."}, "notes": ["BoltzTraP2 interpolated the bands from 3596 irreducible k-points. The sums over the Fermi surface are at 300 K, without spin–orbit coupling. The plasma frequency is Drude's, unscreened. All electrons are taken to have one mean free path λ, which isn't calculated. Correlations that make electrons heavier are left out."], "structure": {"cell": {"a": 10.118, "b": 3.237, "c": 7.352, "beta": 100.44}, "sites": [["Ti", "4i", 0.4194, 0, 0.2908], ["Nb", "2a", 0, 0, 0], ["Nb", "4i", 0.1472, 0, 0.4146], ["Mo", "4i", 0.286, 0, 0.8663]], "relaxed_in": "r²SCAN", "starting_structure": "a calculated one from the Alexandria database"}, "values": {"plasma_frequency_eV": 4.66, "rms_fermi_velocity_1e5_m_per_s": 3.51, "resistivity_times_mean_free_path_1e-16_ohm_m2": 8.74, "lowest_plasma_frequency_eV": 3.7, "highest_plasma_frequency_eV": 5.57, "resistivity_times_mean_free_path_along_best_axis_1e-16_ohm_m2": 5.94, "resistivity_times_mean_free_path_along_worst_axis_1e-16_ohm_m2": 14.1}, "ground_state": {"method": "r²SCAN", "program": "dft", "energy_above_hull_meV_per_atom": 46, "magnetic_order": "none"}, "notes_on_the_results": {"notes": ["The plasma frequency is 5.57 eV along b, 4.53 at 4° from c and 3.70 at 4° from the normal to the bc plane, with a root mean square of 4.66. On their own k-mesh, these sums have 1.14 states per eV and atom at the Fermi level.", "The resistivity times λ is 5.94 × 10⁻¹⁶ Ω m² along b, 9.59 at 4° from c and 14.1 at 4° from the normal to the bc plane, with a harmonic mean of 8.74."]}, "run_times": {"this_property": ["r²SCAN single point with band energies, 8 runs (7 atoms, 400 k-points): from 10 s (bands at 184 k-points) to 22 s (bands at 1,798 k-points) on 16 vCPUs (AMD EPYC), summing to 1.9 min.", "BoltzTraP2, band interpolation and Boltzmann transport, 3 runs (7 atoms): from 5 s (9 bands, 184 irreducible k-points) to 13 s (10 bands, 1,429 irreducible k-points) on 4 vCPUs (AMD EPYC), summing to 24 s.", "BoltzTraP2, band interpolation and Boltzmann transport (7 atoms, 10 bands, 3,596 irreducible k-points): 41 s on 32 vCPUs (AMD EPYC).", "Together these used 55 vCPU-minutes."]}}